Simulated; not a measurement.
{"conductor": "TaN (WC type)", "boundary": "(31-43) twin boundary", "disorientation_deg": 77, "series": ["The resistance of grain boundaries in TaN (WC type): twins by 180° about the boundary's normal", "The resistance of the (31-43) twin boundary in WC type conductors"], "method": "Landauer transmission at zero bias between two semi-infinite perfect crystals, from plane-wave PAW DFT in our DFT code, in r²SCAN, PBEsol and LAK (the meta-GGA of Lebeda, Aschebrock and Kümmel), all on one structure. The junction's potential comes from a slab of 476 atoms, with about 25 Å or more of each crystal, k-points that span 38 Å or more, Fermi–Dirac occupations at 300 K and no search for lower electronic states. Each crystal's potential comes from a bulk run of its own. The plane waves fade out smoothly around 510 eV in r²SCAN, 480 eV in PBEsol and 570 eV in LAK. The conductance per area, G, is averaged over the electrons' energies at 300 K, with the atoms at rest, and is summed over 1,200 inequivalent k-points in r²SCAN, which the program refined. With G₁ and G₂ the perfect crystals' ballistic conductances, the specific resistance is 1/G − (1/G₁ + 1/G₂)/2, a formula that takes the arriving electrons' directions to be randomised. 1 fΩ m² is 10⁻¹⁵ Ω m². In r²SCAN, PBEsol and LAK we left out the program's second self-consistent run, at 300 K and on refined k-points.", "structure_found_by": "The clean boundary is flat, ordered and at 0 K. 5,303 trials on interatomic potentials, ranked by the learned potential PET-MAD, proposed its forms, at the crystal's own composition. r²SCAN relaxed the best in a periodic bicrystal, whose boundaries are about 13 Å apart, and this is the lowest that ended soundly, or the simplest that ties with it. It was then set between two perfect crystals at r²SCAN's lattice, which were held at the offset of that bicrystal's grains, and r²SCAN relaxed the 18 Å between them again, in a slab with about 7 Å or more of each.", "tests": "On 15 ordered grain boundaries in 11 conductors, 25 Å of each crystal in the slab changed the resistance by at most 0.5%. Relaxing a region about 10 Å thicker around each of those boundaries changed its resistance by at most 2%. As a second code, SIESTA with TBtrans repeated 200 of our smaller ordered boundaries in PBEsol, on the same structures and by the same formula. Of those, 95 had a guest, and 183 were drawn at random. It gave no result on 2 more. Our DFT code's whole resistance differed from SIESTA's by a median 1.3%, and by at most 20%.", "lab_check": "We found no usable measurement of the resistance of a boundary or fault in such a compound. On elemental metals' clean boundaries this method missed its lab check, as in earlier studies, since real polycrystals resisted up to several times as much.", "doubts": ["Some of these results are doubtful; see the notes after them."], "results": {"r²SCAN": {"specific_resistance_fOhm_m2": 82.9, "conductance_per_fOhm_m2": 0.008724, "perfect_crystal's_ballistic_conductance_per_fOhm_m2": 0.0315, "percent_of_channels_reflected": 72.3, "program's_estimate_of_the_k_sum's_error_in_the_conductance_percent": 1.0}, "PBEsol": {"specific_resistance_fOhm_m2": 70.3, "conductance_per_fOhm_m2": 0.0106, "perfect_crystal's_ballistic_conductance_per_fOhm_m2": 0.0415, "percent_of_channels_reflected": 74.5, "program's_estimate_of_the_k_sum's_error_in_the_conductance_percent": 1.0}, "LAK": {"specific_resistance_fOhm_m2": 90.1, "conductance_per_fOhm_m2": 0.007757, "perfect_crystal's_ballistic_conductance_per_fOhm_m2": 0.0258, "percent_of_channels_reflected": 69.9, "program's_estimate_of_the_k_sum's_error_in_the_conductance_percent": 1.0}, "PBEsol+SOC": {"no_result": "It ran out of memory."}}, "range_across_methods_as_percent_of_their_mean": 24.5, "resistivity_that_one_such_boundary_across_a_line_every_10_nm_would_add_uOhm_cm": {"r²SCAN": 829, "PBEsol": 703, "LAK": 901}, "copper_calculated_likewise": {"boundary": "Σ5 (210)[001] symmetric tilt boundary", "specific_resistance_fOhm_m2": {"r²SCAN": 0.142, "PBEsol": 0.14, "LAK": 0.146}, "this_boundary's_over_that": {"r²SCAN": 580, "PBEsol": 500, "LAK": 620}}, "the_boundary": {"about": "In r²SCAN, for the clean boundary in the periodic bicrystal. A bond joins unlike atoms within 2.78 Å. An atom is disturbed if its neighbours lie, as a root mean square, over a tenth of the shortest bond from their places in either grain.", "lattice_constants_A": [2.937, 2.937, 2.885], "energy_J_m2": 3.528, "excess_volume_A3_per_A2": 0.68, "repeat's_area_A2": 75.8, "the_boundary's_plane_is": "no mirror or glide plane", "disturbed_atoms_per_nm2": 54.1, "net_bonds_missing_per_nm2": 23.8, "shortest_distances_A": {"bicrystal": {"N–N": 2.6, "N–Ta": 1.92, "Ta–Ta": 2.7}, "bulk": {"N–N": 2.88, "N–Ta": 2.23, "Ta–Ta": 2.88}}}, "its_electrons": {"method": "r²SCAN", "percent_reflected_at_0.15_eV_below_the_Fermi_level_at_it_and_0.15_eV_above": [65, 74, 78], "least_and_most_Bader_charge_e": {"between_the_crystals": {"N": [-1.73, -1.62], "Ta": [1.03, 2.0]}, "in_the_lower_crystal": {"N": -1.66, "Ta": 1.66}}}, "structure": {"repeat_in_the_plane_A": [[8.2328, 0.0, 0.0], [-1.1206, 9.2018, 0.0]], "lower_crystal": {"fills_the_heights_below_A": 3.54, "vectors_A": [[4.1164, 0.0, 0.0], [-1.1206, 9.2018, 0.0], [-1.0474, 2.6838, 0.5687]], "atoms_A": [["Ta", 5.175, 8.267, 6.147], ["N", 5.212, 7.82, 8.327]]}, "atoms_between_A": [["N", 3.118, 4.753, 3.776], ["N", 7.234, 4.753, 3.775], ["Ta", 0.013, 6.739, 3.872], ["Ta", 4.129, 6.739, 3.873], ["N", 2.071, 7.443, 4.348], ["N", 6.186, 7.444, 4.349], ["Ta", 0.085, 0.218, 4.446], ["Ta", 4.203, 0.218, 4.448], ["N", 2.144, 0.918, 4.918], ["N", 6.261, 0.92, 4.923], ["Ta", 7.27, 2.896, 5.011], ["Ta", 3.156, 2.896, 5.01], ["N", 1.099, 3.597, 5.475], ["N", 5.217, 3.598, 5.479], ["Ta", 6.225, 5.59, 5.57], ["Ta", 2.109, 5.59, 5.572], ["N", 0.053, 6.294, 6.044], ["N", 4.169, 6.301, 6.048], ["Ta", 5.179, 8.279, 6.163], ["Ta", 1.061, 8.275, 6.156], ["N", -0.999, 8.986, 6.64], ["N", 3.122, 8.983, 6.639], ["Ta", 1.129, 1.737, 6.725], ["Ta", 5.257, 1.745, 6.737], ["N", 3.201, 2.436, 7.18], ["N", 7.308, 2.44, 7.202], ["Ta", 0.084, 4.427, 7.26], ["Ta", 4.211, 4.438, 7.262], ["N", 2.15, 5.142, 7.721], ["N", 6.264, 5.145, 7.73], ["Ta", 7.279, 7.128, 7.846], ["Ta", 3.16, 7.136, 7.861], ["N", 5.224, 7.855, 8.358], ["N", 1.088, 7.84, 8.361], ["Ta", 3.226, 0.595, 8.481], ["Ta", 7.37, 0.611, 8.506], ["Ta", 2.181, 3.266, 8.934], ["N", 5.321, 1.32, 8.94], ["N", 1.168, 1.294, 8.949], ["Ta", 6.31, 3.309, 8.995], ["N", 4.257, 3.994, 9.379], ["N", 0.11, 3.971, 9.42], ["Ta", 1.128, 5.957, 9.509], ["Ta", 5.246, 6.018, 9.529], ["N", 7.353, 6.648, 9.896], ["N", 3.235, 6.67, 9.967], ["Ta", 4.152, 8.669, 10.209], ["Ta", 0.068, 8.579, 10.236], ["N", 3.318, 0.255, 10.586], ["N", 7.53, 0.26, 10.711], ["Ta", 4.361, 2.157, 10.74], ["Ta", 0.182, 2.206, 10.825], ["N", 2.311, 2.838, 10.94], ["Ta", 3.18, 4.787, 11.094], ["N", 6.364, 3.061, 11.181], ["Ta", 7.302, 4.958, 11.194], ["N", 1.149, 5.137, 11.5], ["N", 5.199, 5.47, 11.533], ["Ta", 1.381, 6.777, 12.48], ["Ta", 4.245, 6.988, 12.591], ["Ta", 3.446, 0.091, 12.722], ["Ta", 7.225, 0.04, 12.845], ["N", 4.306, 1.994, 12.908], ["Ta", 2.44, 2.852, 12.926], ["N", 0.302, 2.24, 12.95], ["Ta", 5.291, 3.961, 12.97], ["N", 0.002, 8.6, 13.572], ["N", 4.212, 8.806, 13.659], ["Ta", 7.079, 6.724, 13.71], ["N", 5.147, 5.981, 14.164], ["Ta", -0.089, 3.982, 14.228], ["N", 0.814, 5.965, 14.276], ["N", 6.212, 3.269, 14.721], ["Ta", 1.022, 1.256, 14.742], ["Ta", 5.165, 1.341, 14.753], ["N", 1.873, 3.334, 14.834], ["N", 7.184, 0.617, 15.219], ["N", 3.09, 0.633, 15.272], ["Ta", 0.958, 7.833, 15.336], ["Ta", 4.997, 7.833, 15.371], ["N", 7.061, 7.135, 15.86], ["Ta", 5.996, 5.125, 15.911], ["Ta", 1.974, 5.183, 15.917], ["N", 2.971, 7.159, 15.945], ["N", -0.119, 4.449, 16.394], ["Ta", 3.001, 2.509, 16.471], ["Ta", 7.131, 2.463, 16.483], ["N", 3.976, 4.477, 16.505], ["N", 5.056, 1.78, 16.937], ["N", 0.955, 1.751, 16.953], ["Ta", 7.044, 8.979, 17.051], ["Ta", 2.924, 8.999, 17.062], ["N", 0.862, 8.288, 17.535], ["N", 4.983, 8.293, 17.542], ["Ta", -0.16, 6.302, 17.62], ["Ta", 3.953, 6.308, 17.655], ["N", 1.891, 5.601, 18.097], ["N", 6.017, 5.598, 18.107], ["Ta", 0.897, 3.62, 18.188], ["Ta", 5.001, 3.625, 18.206], ["N", 7.074, 2.915, 18.672], ["N", 2.952, 2.911, 18.669], ["Ta", 6.062, 0.939, 18.764], ["Ta", 1.943, 0.94, 18.761], ["N", 8.118, 0.233, 19.24], ["N", 4.001, 0.239, 19.24], ["Ta", 1.859, 7.459, 19.342], ["Ta", 5.982, 7.455, 19.339], ["N", -0.196, 6.75, 19.81], ["N", 3.924, 6.755, 19.82], ["Ta", 2.907, 4.769, 19.913], ["Ta", 7.029, 4.768, 19.904], ["N", 0.852, 4.066, 20.378], ["N", 4.971, 4.066, 20.383], ["Ta", 3.961, 2.086, 20.474], ["Ta", -0.154, 2.086, 20.472], ["N", 1.901, 1.384, 20.948], ["N", 6.02, 1.383, 20.948], ["Ta", 3.886, 8.606, 21.044], ["Ta", -0.231, 8.605, 21.043], ["N", 1.826, 7.903, 21.52], ["N", 5.943, 7.902, 21.519], ["Ta", 4.932, 5.921, 21.615], ["Ta", 0.814, 5.92, 21.613]], "upper_crystal": {"fills_the_heights_above_A": 21.851, "vectors_A": [[-4.1164, 0.0, 0.0], [1.1206, -9.2018, 0.0], [1.0474, -2.6838, 0.5687]], "atoms_A": [["Ta", 1.937, 0.934, 18.77], ["N", 1.9, 1.382, 20.95]]}}, "notes_on_the_results": {"doubts": ["Few or none of the search's random starts led straight to this form, so a lower one may well exist.", "In r²SCAN, PBEsol and LAK: a crystal has few channels. "]}, "run_times": ["r²SCAN relaxation between two leads, in our DFT code (220 atoms): 1,704 s on 32 vCPUs (AMD EPYC).", "transmission in our DFT code, with no result as it ran out of memory, 11 runs: 5 to 529 s each on one H100.", "r²SCAN transmission in our DFT code, in which at least one calculation stopped for want of memory: 5 s on 32 vCPUs (Intel Xeon).", "r²SCAN transmission in our DFT code, 2 runs (476 atoms): 4,128 to 6,960 s each on one H100.", "PBEsol transmission in our DFT code, in which at least one calculation stopped for want of memory: 5 s on 32 vCPUs (AMD EPYC).", "PBEsol transmission in our DFT code, 2 runs (476 atoms): 4,061 to 7,049 s each on one H100.", "LAK transmission in our DFT code, in which at least one calculation stopped for want of memory, 3 runs: 3 to 7 s each on 32 vCPUs (AMD EPYC).", "PBEsol+SOC transmission in our DFT code, in which at least one calculation stopped for want of memory, 6 runs: 3 to 7 s each on 32 vCPUs (AMD EPYC, Intel Xeon).", "LAK transmission in our DFT code (476 atoms): 4,558 s on one H100."]}